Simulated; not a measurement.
{"formula": "Ta4AlC3", "space_group": "P6_3/mmc", "property": "the optical frequencies, with the atoms that move in each", "method": {"name": "lattice dynamics at Γ, starting from the crystal as relaxed in PBE+D3", "program": "our DFT code", "run_in": "PBE+D3", "as_run": ["Our DFT code calculated the vibrations at Γ by perturbation theory in PBE+D3, for the relaxed crystal."], "in_general": "The harmonic frequencies at the zone centre of the primitive cell are calculated in the ground state's own method and magnetic order, for a metal or an insulator. They leave out the longitudinal shift, anharmonicity and the rest of the zone, so they can't show that a crystal is stable. Against 15 or more crystals' measurements, r²SCAN's and HSE06's highest frequency was typically 2 or 3% off, more if soft. Our DFT code gives the force constants, or VASP the forces on displaced atoms, from which our own scripts take them. The scripts impose the crystal's symmetry and the acoustic sum rule, and find the modes.", "caveats": ["Two forms have this group. This is α, of the Ti₄AlN₃ type, and β is calculated apart."]}, "notes": ["Our DFT code calculated the vibrations at Γ by perturbation theory in PBE+D3, for the relaxed crystal."], "structure": {"cell": {"a": 3.114, "c": 24.02}, "sites": [["Ta", "4e", 0, 0, 0.158], ["Ta", "4f", "1/3", "2/3", 0.0553], ["Al", "2c", "1/3", "2/3", 0.25], ["C", "2a", 0, 0, 0], ["C", "4f", "1/3", "2/3", 0.6083]], "relaxed_in": "PBE+D3", "starting_structure": "a measured one from the Crystallography Open Database"}, "values": {"lowest_optical_vibration_at_Γ_in_cm⁻¹": 42, "highest_vibration_at_Γ_without_the_longitudinal_shift_in_cm⁻¹": 691}, "notes_on_the_results": {"notes": ["Optical vibrations at Γ in cm⁻¹, each with the element that has the largest share of its kinetic energy: 42 (×2, 95% Ta), 61 (95% Ta), 67 (×2, 91% Ta), 84 (×2, 97% Ta), 100 (91% Ta), 121 (×2, 93% Ta), 128 (×2, 96% Ta), 129 (×2, 99% Ta), 132 (98% Ta), 133 (×2, 100% Ta), 178 (95% Ta), 185 (×2, 90% Al), 185 (×2, 90% Al), 192 (100% Ta), 208 (98% Ta), 215 (100% Ta), 351 (92% Al), 351 (91% Al), 566 (×2, 97% C), 567 (×2, 97% C), 617 (95% C), 617 (95% C), 658 (×2, 98% C), 659 (×2, 97% C), 659 (97% C), 659 (97% C), 660 (×2, 98% C), 661 (×2, 97% C), 689 (100% C), 691 (100% C).", "Each element's frequency in cm⁻¹, if one of its atoms moved in every primitive cell, all in step, with the other atoms held, as a root mean square over sites and directions: Ta 152, Al 244 and C 631. That leaves out the forces between an atom and its own copies, the nearest 3.1 Å away, so an atom that moved alone could be far faster. The root mean square of all the frequencies at Γ, with the three acoustic ones as zero, is 410 cm⁻¹."]}, "run_times": {"this_calculation": ["Our DFT code, PBE+D3 DFPT Γ-point phonons with their ground state (16 atoms, 512 k-points): 2.9 min on 16 vCPUs (Intel Xeon)."]}}